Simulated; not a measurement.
{"formula": "YRu2IrC", "space_group": "P4/mmm", "property": "Mössbauer parameters", "of": {"nucleus": "193Ir"}, "method": {"name": "r²SCAN", "program": "dft", "known_error": "These runs use's own PAW data, which differ from the ground state's."}, "notes": ["Spin–orbit coupling is left out, which can move the gradients at and beside Ir. In our tests it moved some heavy elements' by next to nothing, and Bi's in Bi₂Se₃ by over half."], "values": {"sites": {"Ir": {"isomer_shift_mm_per_s": 0.06, "quadrupole_splitting_mm_per_s": -1.36, "Vzz_1e21_V_per_m2": -8.83, "asymmetry": 0, "Vzz_axis": "along c (towards a neighbouring C)"}}}, "structure": {"cell": {"a": 4.171, "c": 4.097}, "sites": [["Y", "1a", 0, 0, 0], ["Ru", "2e", 0, 0.5, 0.5], ["Ir", "1c", 0.5, 0.5, 0], ["C", "1d", 0.5, 0.5, 0.5]], "relaxed_in": "r²SCAN", "starting_structure": "a calculated one from the Alexandria database"}, "ground_state": {"method": "r²SCAN", "program": "dft", "energy_above_hull_meV_per_atom": 92, "magnetic_order": "none"}, "notes_on_the_results": {"notes": ["The parameters are for atoms at rest. Velocities are for the γ ray of 73 keV. The splitting has the sign of eQVzz, for the ground level's tabulated quadrupole moment Q of +751 mb (Stone, IAEA, INDC(NDS)-0833, 2021).", "By Löwdin's projections in the DFT code, Ir's d orbitals hold 7.85 electrons, and dxy + dx²−y² − (dxz + dyz)/2 − dz² is +0.56, with z along the axis of Vzz. These counts move charge from anions to cations, so they compare only between sites with like neighbours, and to about 0.03 electron. A positive imbalance makes Vzz more positive, but uneven p orbitals, which aren't counted, often outweigh it.", "The isomer shift is against Ir metal, from the density at the nucleus by a straight line that is fitted to the measured shifts of 7 sites. So few sites make the known error itself unsure, and five of them are complex ions, which we calculated in salts of our own choice."]}, "run_times": {"this_property": ["r²SCAN single point with electric field gradients (5 atoms, 5,488 k-points): 60 s on 4 vCPUs (Intel Xeon).", "r²SCAN single point with electric field gradients on a coarser k-mesh as a check (5 atoms, 2,592 k-points): 30 s on 4 vCPUs (Intel Xeon).", "r²SCAN single point (5 atoms, 1,152 k-points): 23 s on 4 vCPUs (Intel Xeon).", "Together these used 7.5 vCPU-minutes."]}}